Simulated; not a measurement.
{"formula": "Na3VOS3", "space_group": "Cmc2_1", "property": "second-order optical susceptibility", "method": {"name": "r²SCAN perturbation theory to third order, for the electrons at low frequency with the ions held", "program": "The DFT code, with our own scripts for the figures over directions", "known_error": "In our tests on 17 crystals with gaps over 1.5 eV in r²SCAN, a main entry was typically 15% from the one measured with infrared light and at worst 3 times it, in NaNO₂, and small entries were far rougher."}, "notes": ["The response has local fields but no excitons, and keeps r²SCAN's own gap, which is about 2.2 eV on its k-mesh, though a mesh can miss the band edges.", "d is half of χ⁽²⁾, in Voigt's notation with x, y and z along a, b and c. Symmetry, and Kleinman's at low frequency, gives the entries that aren't listed, and all change sign in the inverted crystal.", "A powder's d is Kurtz and Perry's root mean square over orientations, which ignores phase matching. The largest d is a size, without its sign.", "Miller's ratio is the powder's d over the cube of the mean linear susceptibility.", "The remaining notes are on the crystal's structure and ground state.", "In our tests on thirteen oxides of pentavalent V, the gap in r²SCAN was from 13% narrower than the measured one to 30% wider, and more often wider."], "structure": {"cell": {"a": 9.652, "b": 11.871, "c": 5.87}, "sites": [["Na", "4a", 0, 0.1186, 0], ["Na", "8b", 0.2065, 0.3794, 0.02], ["V", "4a", 0, 0.2965, 0.419], ["O", "4a", 0, 0.3014, 0.1374], ["S", "4a", 0, 0.1187, 0.5158], ["S", "8b", 0.1895, 0.376, 0.5344]], "relaxed_in": "r²SCAN", "starting_structure": "a measured one from the Crystallography Open Database"}, "values": {"powder_d_pm_per_V": 5.16, "largest_d_with_pump_and_harmonic_polarised_alike_pm_per_V": 7.09, "light_polarised_for_that_d": "at θ = 57° from z and φ = 0° from x", "d_pm_per_V": {"d31": 6.48, "d32": 4.27, "d33": -2.21}, "refractive_indices_for_light_polarised": {"along a": 2.04, "along b": 2.031, "along c": 1.791}, "miller_ratio_pm_per_V": 0.228}, "ground_state": {"method": "r²SCAN", "program": "dft", "energy_above_hull_meV_per_atom": 0, "magnetic_order": "none"}, "run_times": {"this_property": ["r²SCAN DFPT Raman tensors and χ⁽²⁾ with their ground state (16 atoms, 36 k-points, further k-points of its own for the field's response): 65 s on 16 vCPUs (AMD EPYC)."]}}